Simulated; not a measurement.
{"series": "The residual resistivity of OsAl (CsCl type) with defects, about 6 for each 100 of all the crystal's sites", "what_changes": "the defect", "about": "These values are gathered from the members' own records, and the series may have further members that aren't given here. A pair of members is compared in the methods that have both. The methods disagree on it if two put it in opposite orders, each by more than any stated margin, and it's otherwise too close to tell if one is within that margin. Signs are counted likewise. A percentage is null where the mean size is within the margin. Agreement between methods doesn't show that they're right.", "quantities": [{"quantity": "the residual resistivity, in µΩ·cm", "methods_and_checks": ["The Kubo–Greenwood formula on plane-wave DFT in VASP, with our own extrapolation from an added scattering rate η to none, in three random supercells of about 200 sites, with their atoms at rest after relaxations by a learned potential and then PBEsol. The cells' scatter leaves a value unsure by several per cent or more, in all the methods alike, so close members' order is unsure. We didn't calculate whether a crystal would hold so much disorder. We compared about 680 of our results with about 3 defects for each 100 sites, in PBEsol, with the dilute limit by another method and program, which they needn't match exactly. In hosts with ample carriers, about 530 defects with no spin gave a median of 0.99 times that limit, with four fifths between 0.78 and 1.22 times, and all between 0.3 and 2.5. Another 70 weak scatterers, whose limit is under 5 µΩ·cm, gave 0.8 to 2.3 times, and 34 that were run with spin 0.2 to 1.9. In semimetals and other hosts with few carriers, 46 gave 0.1 to 3.3 times. That leaves out the cases that we call unresolved and ten whose guests lay in another place, and no larger amount was compared. The functionals share these errors, so their spread is no bound on them. This method narrowly passed its lab check on crystals. r²SCAN (or PBEsol, for three with moments) was off by a factor of 1.32 on average, where our limit for passing is 1.35, against the measured residual resistivities of 21 crystals with 2 to 26% of vacancies or solutes. It gave 0.6 to 1.3 times the measured value, but 3.5 times for one nitride whose perfect crystal is unstable. It put in the right order all ten pairs that differ only in amount, and whose measured values differ by over 20%. None had interstitials or exchanged atoms, and none was of NiAl, TiN, Ru, Mo, Rh or Ir."], "members": [{"member": "Al on sites of Os", "note": "Spin–orbit coupling, which these values lack, raised the resistivity of a lone defect of their sort by 21% in our other runs.", "r²SCAN": 63.2, "PBEsol": 61.3, "LDA": 60.7}, {"member": "Os on sites of Al", "note": "Its moments began parallel, and its electrons' spins never flip. Unaligned moments or spin–orbit coupling could raise the value. r²SCAN tends to overestimate metals' moments. Spin–orbit coupling, which these values lack, raised the resistivity of a lone defect of their sort by 22% in our other runs. ", "PBEsol": 49.3, "r²SCAN": 47.7, "LDA": 50.0}, {"member": "vacancies on sites of Al", "note": "Spin–orbit coupling, which these values lack, raised the resistivity of a lone defect of their sort by 24% in our other runs. These vacancies began as plain ones. In our other runs a lone one on some or all of those sites is only metastable, as it's lower once an atom of the other element has moved into it. We didn't calculate that form's resistivity.", "r²SCAN": 45.5, "PBEsol": 42.4, "LDA": 41.8}, {"member": "vacancies on sites of Os", "note": "Spin–orbit coupling, which these values lack, raised the resistivity of a lone defect of their sort by 17% in our other runs.", "r²SCAN": 48.4, "PBEsol": 47.4, "LDA": 47.0}], "agreement": {"margin": 2.0, "all methods": {"on_each_member's_sign": {"agree": 4, "disagree": 0}, "on_each_pair's_order": {"agree": 5, "disagree": 0, "too_close_to_tell": 1}}, "PBEsol against r²SCAN": {"on_each_member's_sign": {"agree": 4, "disagree": 0}, "on_each_pair's_order": {"agree": 5, "disagree": 0, "too_close_to_tell": 1}, "mean_difference": -1.1, "mean_absolute_difference_as_percent_of_the_mean_size": 3.7, "mean_absolute_difference_in_changes_between_members_as_percent_of_their_mean_size": 27.9}, "LDA against r²SCAN": {"on_each_member's_sign": {"agree": 4, "disagree": 0}, "on_each_pair's_order": {"agree": 5, "disagree": 0, "too_close_to_tell": 1}, "mean_difference": -1.33, "mean_absolute_difference_as_percent_of_the_mean_size": 4.8, "mean_absolute_difference_in_changes_between_members_as_percent_of_their_mean_size": 35.5}}}]}